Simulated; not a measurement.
{"formula": "AmAtF", "space_group": "P4/nmm", "property": "effective masses", "method": {"name": "r²SCAN+rVV10 without spin–orbit coupling or phonons, as the bare bands' conductivity masses, averaged over each edge's carriers at 300 K", "program": "The DFT code and BoltzTraP2 26.3.1"}, "notes": ["A carrier's mass is the harmonic mean over directions.", "The distance to the next band is the least at one k-point, among the states within 0.1 eV of the edge.", "The masses are averaged over magnetic domains.", "The moments are held in their order, which a real crystal may have lost at 300 K. Another order, even of nearly the same energy, can halve or double a heavy mass.", "Values are capped at 50 mₑ. A heavier mass is only rough, and the interpolation's noise can make it far too light.", "In reality an actinide's 5f bands are much changed by spin–orbit coupling and by correlation, which are left out, so the figures for any edge that is made of them are only a rough guide.", "The remaining notes are on the crystal's structure and ground state.", "Nearly all the compounds of Am and At from which the hull is built are copies of like elements' compounds, so a missing competing phase is likelier than usual.", "Spin–orbit coupling, left out unless a result names it, is strong in At. In our r²SCAN tests it raised four astatides' formation energies by 0.2 eV per At atom, lowered KAtF₄'s by as much, and narrowed the astatides' gaps by up to 0.9 eV.", "A partly filled 5f shell has several states in r²SCAN, and a calculation can end in one that is up to 0.1 eV per atom above the lowest, with another gap and another ranking of the magnetic orders. In our tests against measurement, r²SCAN bound trivalent americium too weakly, by about 0.8 eV for each Am atom, and tetravalent by 0.4. So it can make americium divalent where it really isn't.", "The ground state's moments on americium are the spins alone, without the orbital moments that spin–orbit coupling brings. In trivalent americium, the usual kind, the orbital moment cancels the spin, so americium may really have no moment.", "r²SCAN puts the filled 5f levels of americium too high and the empty ones too low, so the real gap may be much wider than r²SCAN's.", "The ground state's two gaps alone don't show whether spin–orbit coupling has inverted the bands.", "With spin–orbit coupling a gap in r²SCAN+rVV10 is usually too narrow, unless the bands are inverted, so it needn't be nearer the real one than the gap without.", "r²SCAN+rVV10 can choose the wrong magnetic order, or give one to a crystal that really has none."], "caution": "Some of these results are doubtful; see the notes after them.", "values": {"electron_mass_mₑ": 0.23, "electron_masses_by_direction_mₑ": {"in the ab plane": 0.22, "along c": 0.26}, "electron_density_of_states_mass_mₑ": 0.22, "effective_density_of_conduction_states_at_300_K_per_cm3": 2.7e+18, "distance_to_the_next_conduction_band_of_its_spin_eV": 0.4, "hole_mass_mₑ": "over 50", "hole_masses_by_direction_mₑ": {"in the ab plane": 38, "along c": "over 50"}, "hole_density_of_states_mass_mₑ": 42, "effective_density_of_valence_states_at_300_K_per_cm3": 6.7e+21, "distance_to_the_next_valence_band_of_its_spin_eV": 0.0}, "structure": {"origin_choice": 2, "cell": {"a": 4.239, "c": 9.155}, "sites": [["Am", "2c", 0.25, 0.25, 0.1511], ["At", "2c", 0.25, 0.25, 0.6676], ["F", "2a", 0.75, 0.25, 0]], "relaxed_in": "r²SCAN+rVV10", "starting_structure": "a guess, made by putting other elements into another crystal's structure, with its cell estimated from like compounds, by learned potentials and a fit to DFT's volumes"}, "ground_state": {"method": "r²SCAN+rVV10", "program": "dft", "energy_above_hull_meV_per_atom": 0, "magnetic_order": "antiferromagnetic"}, "notes_on_the_results": {"notes": ["Spin–orbit coupling, which is left out, takes much of r²SCAN+rVV10's gap, so the real masses may be far from these, and even several times lighter.", "Holes: 38.4 mₑ in the ab plane and 130 along c, with a harmonic mean of 50. Their density-of-states mass, with all bands and valleys, is 41.5 mₑ. At the edge's own wavevector, the next band of its spin lies 0.02 eV lower. Among the states within 0.1 eV of the edge, that vertical distance falls to zero.", "The gap of these bands, 0.86 eV, is well under HSE06's, 1.97, so a light band's mass is probably too light.", "The magnetic cell is twice as large as the crystal's primitive cell. That folds the bands, so the next band can be the same one, brought from another wavevector."], "on_the_method": {"known_error": "We have no test on magnets or on bands as narrow as its holes', whose masses depend strongly on the functional, and whose real carriers often hop as small polarons."}}, "run_times": {"this_property": ["r²SCAN+rVV10 single point with band energies, 7 runs (12 atoms, 128 k-points, spin-polarised): from 29 s (bands at 1 k-point) to 2.0 min (bands at 320 k-points) on 16 vCPUs (Intel Xeon), summing to 8.1 min.", "BoltzTraP2, band interpolation and Boltzmann transport (12 atoms, 32 bands, 260 irreducible k-points): 19 s on 4 vCPUs (AMD EPYC).", "Together these used 2.2 vCPU-hours."]}}